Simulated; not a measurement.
{"property": "adsorption energy", "adsorbate": "OH", "adsorbate_name": "hydroxyl radical", "adsorbate_formula": "HO", "surface": "Pt(111), with a quarter layer of O in fcc hollows (2×2)", "series": ["Adsorption of OHx on Pt(111), with a quarter layer of O in fcc hollows (2×2), changing the number of H", "Adsorption of the radicals CH3, NH2, OH and F on Pt(111), with a quarter layer of O in fcc hollows (2×2), changing the element", "Adsorption of OH on metals with adsorbed O, changing the metal, with its usual cover of O"], "definition": "The energy of the slab with one adsorbate, less those of the relaxed clean slab and the free adsorbate, so that a negative one means binding. It has no zero-point, thermal or spin–orbit term.", "method": "Plane-wave PAW DFT, with a dipole correction and Gaussian smearing of 0.2 eV, extrapolated to none. r²SCAN+rVV10 relaxed the slabs at a cutoff of 570 eV with a shifted 2×2 mesh, and their energies are single points with a Γ-centred 3×3 mesh. rev-vdW-DF2, vdW-DF2 and RPBE each relaxed the lowest structure and its references again, with no search of its own (so a looser form may be lower in it) and with the slab scaled to its own lattice, at 510 eV (570 for vdW-DF2). The free adsorbate is in a box, at Γ with 0.01 eV of smearing. The DFT code's cutoffs are the middle of a smooth edge, and its single points have its search for lower electronic states. The slab's runs have no spin, and that with the adsorbate was tested for a magnetic state.", "slab": "The slab was cut from the bulk crystal, with 4 atomic layers. The lowest 2 are held at the bulk's places. Its cell has 64 Pt and 4 O, and one adsorbate on one side, which is 0.94 per nm².", "search": "The learned potential PET-MAD with D3 and another learned potential proposed poses from 208 starts and 24 further moves. DFT took a few steps in 10 trials, and went on to relax 4. The search was for the whole molecule, and didn't look for its reactions, whose products may lie much lower. Starts were put in contact, so a barrier may lie between the gas and a structure here.", "known_errors": "This sort of face wasn't checked against measurements. On others r²SCAN+rVV10 mostly bound small adsorbates too strongly, with mean errors of 23% for atoms, radicals and CO on bare metals, 31% for other molecules there and 41% on bare conducting compounds. Against the RPA on its own structures, on Cu, Ru, Mo and TiN, r²SCAN+rVV10 bound molecules more strongly by 0.42 eV on average (44%, in 38 cases), and atoms and radicals by 0.45 eV (12%, in 17). rev-vdW-DF2 did so by 21% and 13%. In 70 random cases, two searches that were at least as thorough as this one differed by over 0.05 eV in five (by up to 1.2 eV, or about 50%), and in a sixth only one of them found a minimum with the molecule whole. So a lower structure is missed in a few per cent or more. In 25 cases, 1.3 to 2 times the area moved the energy by 0.02 eV on average (1%), and 0.19 at most. On ten metallic faces two more held layers moved CO's and O's energies by 0.06 eV on average (2%), and by 0.13 at most.", "doubts": ["Some of these results are doubtful; see the notes after them."], "adsorption_energy_eV": {"r²SCAN+rVV10": -2.24, "rev-vdW-DF2": -2.35, "vdW-DF2": -1.98, "RPBE": -1.83}, "agreement": "The 4 functionals agree on the sign. They span 0.52 eV, or 23% of r²SCAN+rVV10's value.", "in_r²SCAN+rVV10": {"geometry": {"about": "A bond here is a distance within 0.4 Å of the sum of two covalent radii, or 0.3 Å with H.", "binding": "Its O is bonded to 1 Pt of the surface.", "bonds_to_the_surface": {"adsorbate O to surface Pt": {"ang": [1.97], "bond_index_ICOBI": [0.56]}}, "height_of_its_lowest_O_over_the_outermost_O_ang": 0.79, "its_most_changed_bonds_free_and_adsorbed_ang": {"O–H": [[0.973, 0.967]]}, "largest_move_in_the_slab_but_for_H_ang": {"Pt": 0.09}, "shortest_distance_to_its_periodic_images_ang": 10.31}, "parts_of_the_energy_eV": {"straining_the_slab": 0.04, "straining_the_adsorbate": 0.0, "joining_the_two_in_those_shapes": -2.28}, "rVV10's_term_within_the_whole_eV": -0.15, "bader_charges_e": {"net_on_the_adsorbate's_atoms": -0.38, "at_its_closest_bonds_before_and_after": {"adsorbate O": [-0.56, -0.94], "surface Pt": [-0.06, 0.28]}}, "dipole_of_the_free_adsorbate_debye": 1.64, "work_function_clean_and_covered_eV": [5.89, 5.99], "d_band_centre_of_the_clean_site_from_the_fermi_level_eV": {"Pt": -2.42}, "moments_muB": {"free_adsorbate": 1.0, "clean_slab": 0.0, "slab_with_the_adsorbate": 0.0, "of_which_on_the_adsorbate_by_hirshfeld": 0.0}, "vibrations": {"about": "Harmonic and unscaled. The slab is fixed. Modes against the surface are rough, and those under 100 cm⁻¹ aren't listed.", "free_per_cm": [3716], "adsorbed_per_cm": [3732, 967, 534, 153, 132], "change_of_zero_point_energy_on_adsorption_eV": 0.12}, "other_relaxed_structures": [{"binding": "Its O is bonded to 2 Pt of the surface.", "closest_bonds": ["adsorbate O to surface Pt, 2.10 Å", "adsorbate O to surface Pt (which had 1 O among its neighbours), 2.12 Å"], "energy_from_the_same_zero_eV": -1.98}], "structure": {"about": "In Å, from the slab's nearest atom, with z along the outward normal.", "cell_ang": [[11.102, 0.0, 0.0], [-5.551, 9.615, 0.0], [0.0, 0.0, 25.0]], "adsorbate": ["O -0.04 -0.03 1.97", "H 0.77 0.40 2.29"], "nearest_atoms_of_the_slab": ["Pt 0.00 0.00 0.00", "O 2.77 1.60 1.18", "Pt 2.79 -0.06 0.03", "Pt 1.34 2.45 0.01", "O 0.00 -3.21 1.17", "O -2.78 1.61 1.17", "Pt -2.79 -0.06 0.04", "Pt -1.44 -2.39 0.03", "Pt 1.45 -2.39 0.04", "Pt -1.35 2.45 0.04"]}}, "as_the_other_functionals_relaxed_it": {"rev-vdW-DF2": {"lattice_longer_by_percent": 0.7, "bond_from_its_O_to_Pt_ang": 1.99}, "vdW-DF2": {"lattice_longer_by_percent": 4.9, "bond_from_its_O_to_Pt_ang": 2.04}, "RPBE": {"lattice_longer_by_percent": 1.7, "bond_from_its_O_to_Pt_ang": 2.0}}, "orbital_levels_from_the_vacuum_eV": {"about": "An empty level within 1.2 eV of the vacuum is left out.", "r²SCAN+rVV10": {"free_adsorbate": {"highest_filled": -7.69, "lowest_empty": -5.34}}}, "notes_on_the_results": {"doubts": ["In r²SCAN+rVV10, the DFT code gave the warning unconfirmed_nonmagnetic_state for the slab with the adsorbate."]}, "runs_below": "They are those on the slab with its adsorbate, and any that ran out of memory. The references' had like inputs, and are left out with their warnings. The first steps were stopped after six on purpose, which the DFT code can call a failure.", "run_times": ["relaxations with a learned potential, and not DFT (70 atoms): 9 s on one shared H100.", "search for poses with the learned potential PET-MAD-S 1.6.0 and D3 (70 atoms): 497 s on 16 vCPUs (AMD EPYC).", "r²SCAN+rVV10 first steps from several poses in the DFT code, 3 runs (70 atoms): 597 to 985 s each on 8 vCPUs (AMD EPYC, Intel Xeon).", "r²SCAN+rVV10 relaxation, 2 runs (70 atoms): 242 to 468 s each on 8 vCPUs (Intel Xeon).", "r²SCAN+rVV10 forces at displaced structures, for vibrations, in the DFT code (70 atoms): 855 s on 8 vCPUs (AMD EPYC).", "r²SCAN+rVV10 single point (70 atoms): 1,773 s on 16 vCPUs (AMD EPYC).", "r²SCAN+rVV10 single point (70 atoms): 406 s on 8 vCPUs (Intel Xeon).", "rev-vdW-DF2 relaxation (70 atoms): 182 s on 8 vCPUs (Intel Xeon).", "rev-vdW-DF2 single point (70 atoms): 169 s on 8 vCPUs (Intel Xeon).", "vdW-DF2 relaxation (70 atoms): 650 s on 8 vCPUs (Intel Xeon).", "vdW-DF2 single point (70 atoms): 192 s on 8 vCPUs (Intel Xeon).", "RPBE relaxation (70 atoms): 154 s on 8 vCPUs (AMD EPYC).", "RPBE single point (70 atoms): 149 s on 8 vCPUs (Intel Xeon)."]}